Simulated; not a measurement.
{"formula": "YbTcSi2O7", "space_group": "C2", "property": "relaxed structure and formation energy", "method": {"name": "r²SCAN", "program": "dft", "known_error": "On oxides and halides in our tests, it missed measured formation enthalpies by 0.07 eV per atom and volumes by 1% on average. Its competing phases and elements may have used any of our builds. Put on one zero, their energies agreed within 0.13 meV per atom in nine of ten, but about one magnetic run in fifty ended in another state."}, "notes": ["A learned potential took the relaxation's first steps, and DFT finished it. No distortion of lower symmetry was looked for, except any that an order of spins or orbitals brings, so the crystal may be unstable against one.", "The values with spin–orbit coupling rest on a further run, with no atom moved and the spins started along c. All the others leave it out.", "The hull is built from a list of measured and predicted phases of these elements, in the same method. Most of those were relaxed by a learned potential and then loosely by DFT, which in a few left the potential's cell as it was.", "In our tests the cohesive energies of 22 transition metals missed by 0.4 eV per atom on average, and a compound carries its elements' errors in proportion.", "The density takes Tc's mass number as 98.", "A label such as O1 counts that element's sites, in the structure's order.", "The formation energy is relative to fcc Yb, hcp Tc, diamond Si and O₂ molecules.", "Our list of phases has no other structure of this formula, so none was compared.", "r²SCAN binds trivalent Yb too weakly, by about 0.6 eV for each Yb atom beyond its usual error, and divalent YbCl₂ by 0.4, in our tests against measurement. It also puts Yb's filled 4f levels too high, which narrows the gap of a compound of divalent Yb or closes it.", "Technetium has no stable isotope, so this crystal is radioactive.", "Its gap is called direct or indirect in the zone of the magnetic cell, which is twice as large as the crystal's primitive cell and folds its bands.", "Beside the open 4f shell of trivalent Ce, Eu or Yb, the gap in r²SCAN usually opens at the 4f levels, and was 4 to 8 times too narrow in our tests on five oxides.", "r²SCAN can choose the wrong magnetic order, or give one to a crystal that really has none."], "structure": {"cell": {"a": 6.719, "b": 8.471, "c": 4.653, "beta": 100.6}, "sites": [["Yb", "2a", 0, 0, 0], ["Tc", "2a", 0, 0.6196, 0], ["Si", "4c", 0.2149, 0.2888, 0.4165], ["O", "2b", 0, 0.2296, 0.5], ["O", "4c", 0.1252, 0.7979, 0.2768], ["O", "4c", 0.1993, 0.4525, 0.2356], ["O", "4c", 0.2325, 0.642, 0.785]], "relaxed_in": "r²SCAN", "before_relaxation": {"source": "a calculated one from the Open Quantum Materials Database", "space_group": "C2", "cell": {"a": 6.747, "b": 8.388, "c": 4.613, "beta": 100.83}, "sites": [["Yb", "2a", 0, 0, 0], ["Tc", "2a", 0, 0.6078, 0], ["Si", "4c", 0.2148, 0.2777, 0.4224], ["O", "2b", 0, 0.2109, 0.5], ["O", "4c", 0.1248, 0.7894, 0.2674], ["O", "4c", 0.1898, 0.4445, 0.2383], ["O", "4c", 0.2265, 0.6313, 0.7804]]}}, "values": {"formation_energy_eV_per_atom": -2.741, "energy_above_hull_meV_per_atom": 72, "cohesive_energy_eV_per_atom": 6.15, "band_gap_eV": 0.25, "gap_is_direct": false, "least_direct_gap_eV": 0.3, "density_g_per_cm3": 5.6, "volume_Å3_per_atom": 11.83, "magnetic_order": "antiferromagnetic", "kind_of_order_is_decided_in_this_method": true, "net_moment_μB_per_formula_unit": 0.0, "formation_energy_with_spin_orbit_eV_per_atom": -2.745, "band_gap_with_spin_orbit_eV": 0.19, "dimensions_of_bonding": 3, "is_polar": true, "nearest_neighbours_Å": {"Si–O": 1.62, "Tc–O": 2.01, "Yb–O": 2.21}, "neighbours": {"Yb": "8 O (6 at 2.21 to 2.50 and 2 at 3.03 Å) [2 more O at 3.64 Å]", "Tc": "6 O (2 at 2.01, 2 at 2.06 and 2 at 2.11 Å) [TcO₆ octahedron, angles 81 to 106°]", "Si": "4 O (2 at 1.62, 1 at 1.63 and 1 at 1.64 Å) [SiO₄ tetrahedron, angles 101 to 114°]", "O1": "2 Si at 1.64 Å (144° apart) and 2 Yb at 3.03 Å", "O2 and O4": "1 Si at 1.62 to 1.63 Å, 1 Tc at 2.01 to 2.06 Å and 1 Yb at 2.21 to 2.24 Å", "O3": "1 Si at 1.62 Å, 1 Tc at 2.11 Å (Si–O–Tc 145°) and 1 Yb at 2.50 Å"}, "shortest_distances_of_other_pairs_Å": {"Si–Si": 3.13, "Yb–Tc": 3.22, "Yb–Si": 3.29, "Tc–Si": 3.29}, "lowest_mixture_of_other_formulas": [{"formula": "Yb2Si2O7", "space_group": "C2/m", "share_of_atoms": 0.5, "formation_energy_eV_per_atom": -3.295, "structure_is_from": "the Materials Project"}, {"formula": "SiO2", "space_group": "P3_221", "share_of_atoms": 0.273, "formation_energy_eV_per_atom": -3.021, "structure_is_from": "the Materials Project"}, {"formula": "TcO2", "space_group": "Pbcn", "share_of_atoms": 0.204, "formation_energy_eV_per_atom": -1.669, "structure_is_by_analogy": true}, {"formula": "Tc", "share_of_atoms": 0.023}], "energy_above_that_mixture_meV_per_atom": 72}, "notes_on_the_results": {"notes": ["Through its 8 O, Yb shares edges with 3 Tc and 2 Si, and corners with 2 Yb and 6 Si. Through its 6 O, Tc shares edges with 3 Yb, and corners with 6 Si. Through its 4 O, Si shares an edge with 1 Yb, and corners with 3 Yb, 3 Tc and 1 Si (Si–O–Si 144°).", "Spin–orbit coupling changes the gap by at most a third, and on average narrows the direct gaps by under a third of the least one, so the bands are taken not to be inverted by it."]}, "run_times": {"relaxation_and_ground_state": ["The learned potential PET-MAD, first guess at the structure, which DFT may not use (11 atoms): 18 s on 4 vCPUs (AMD EPYC).", "r²SCAN single point, 7 runs (11 atoms): from 14 s (96 k-points, light settings) to 28 s (128 k-points, spin-polarised, light settings) on 4 vCPUs (Intel Xeon), summing to 2.5 min.", "r²SCAN single point, 15 runs (spin-polarised): from 10 s (22 atoms, 48 k-points, light settings) to 49 s (22 atoms, 192 k-points) on 16 vCPUs, summing to 5.2 min.", "r²SCAN relaxation (11 atoms, 160 k-points, spin-polarised, 7 steps): 22 s on 16 vCPUs (AMD EPYC).", "r²SCAN single point, 2 runs (22 atoms, 48 k-points, spin-polarised, light settings): 3.3 to 3.4 min each on 16 vCPUs (Intel Xeon).", "r²SCAN single point with band energies, 3 runs (22 atoms, spin-polarised): from 16 s (48 k-points, bands at 11 k-points) to 86 s (192 k-points, bands at 163 k-points) on 16 vCPUs (Intel Xeon), summing to 2.7 min.", "r²SCAN+SOC single point with band energies, 2 runs (22 atoms, 48 k-points): 44 s (bands at 11 k-points) and 55 s (with a search for the band edges over many further k-points) on 16 vCPUs (Intel Xeon).", "Together these used 4.6 vCPU-hours."]}}